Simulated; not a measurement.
{"series": "Co(Cp)* (Cp is cyclopentadienyl, C5H5), on the clean faces of conductors", "what_changes": "the face", "about": "These values are gathered from the members' own records, and the series may have further members that aren't given here. A pair of members is compared in the methods that have both. The methods disagree on it if two put it in opposite orders, each by more than any stated margin, and it's otherwise too close to tell if one is within that margin. Signs are counted likewise. A percentage is null where the mean size is within the margin. Agreement between methods doesn't show that they're right.", "quantities": [{"quantity": "the energy of Co(solid) + 5 CH4(g) → Co(Cp)* + 7.5 H2(g), in eV", "methods_and_checks": ["Plane-wave PAW DFT. rev-vdW-DF2 made the structures and vibrations, from starts that learned potentials proposed, and r²SCAN+rVV10, optB88-vdW and RPBE are single points on those structures. optB88-vdW is close kin to rev-vdW-DF2, so their agreement shows little, and RPBE has no dispersion, so it binds large fragments too weakly. A star marks what is adsorbed. Each fragment is alone in its cell on a clean face, where a film that grows is crowded and rough. Energies are electronic, with no zero-point energy unless they say so. Against 9 binding energies of H, O and small molecules on Ru, Rh and Ir, derived from measurements, the mean absolute error was 0.33 eV (29% of the mean size) in rev-vdW-DF2, 0.49 (43%) in r²SCAN+rVV10, 0.33 (29%) in optB88-vdW and 0.29 (25%) in RPBE. In rev-vdW-DF2, all of them were too strong. RPBE's error is mostly that of NH₃ and two alkanes, which it binds too weakly or not at all. In rev-vdW-DF2, 7 differences between them of over 0.2 eV (0.61 on average) were 25% off, and 100% had the right sign. So rev-vdW-DF2 missed our pass mark (0.2 eV and 25%, with differences under 50% off and 85% right in sign). Trends between faces are barely tested. No measured case had a halogen, a precursor or a large ligand, or was on Mo or a compound. In all 26 whole reactions that were checked against tabulated enthalpies (of metal halides, carbonyls and RuO₄), all four methods put the way from the gaseous precursor to the film too far uphill, by a mean 1.6 to 1.9 eV a molecule (47% to 57% of the mean size). Their spread doesn't show this error, and how it's shared among the steps is unknown."], "members": [{"member": "Co(0001)", "rev-vdW-DF2": 5.17, "r²SCAN+rVV10": 5.82, "optB88-vdW": 5.1, "RPBE": 6.48}, {"member": "CoAl(110)", "note": "It has a moment, but r²SCAN+rVV10 would make the whole slab a magnet. So that method ran without spin, and its energy includes rev-vdW-DF2's change with spin, of -0.06 eV. It has a moment in RPBE that differs from rev-vdW-DF2's by over 2 μB, so that energy may include the slab's own magnetism. The solid metal has r²SCAN+rVV10's own change with spin, which is larger than rev-vdW-DF2's. So no energy against it is given in that method where the surface takes rev-vdW-DF2's.", "rev-vdW-DF2": 4.89, "optB88-vdW": 4.85, "RPBE": 5.98}, {"member": "CoSi(100)", "rev-vdW-DF2": 4.28, "r²SCAN+rVV10": 5.01, "optB88-vdW": 4.3, "RPBE": 5.71}, {"member": "CoSi₂(110)", "rev-vdW-DF2": 4.14, "r²SCAN+rVV10": 4.82, "optB88-vdW": 4.37, "RPBE": 5.79}, {"member": "CoSi₂(111)", "rev-vdW-DF2": 4.06, "r²SCAN+rVV10": 4.7, "optB88-vdW": 4.16, "RPBE": 5.32}], "agreement": {"margin": 0.05, "all methods but RPBE": {"on_each_member's_sign": {"agree": 5, "disagree": 0}, "on_each_pair's_order": {"agree": 9, "disagree": 1}}, "all methods": {"on_each_member's_sign": {"agree": 5, "disagree": 0}, "on_each_pair's_order": {"agree": 9, "disagree": 1}}, "optB88-vdW against rev-vdW-DF2": {"on_each_member's_sign": {"agree": 5, "disagree": 0}, "on_each_pair's_order": {"agree": 9, "disagree": 1}, "mean_difference": 0.048, "mean_absolute_difference_as_percent_of_the_mean_size": 2.0, "mean_absolute_difference_in_changes_between_members_as_percent_of_their_mean_size": 24.9}, "r²SCAN+rVV10 against rev-vdW-DF2": {"on_each_member's_sign": {"agree": 4, "disagree": 0}, "on_each_pair's_order": {"agree": 6, "disagree": 0}, "mean_difference": 0.675, "mean_absolute_difference_as_percent_of_the_mean_size": 15.3, "mean_absolute_difference_in_changes_between_members_as_percent_of_their_mean_size": 8.6}, "RPBE against rev-vdW-DF2": {"on_each_member's_sign": {"agree": 5, "disagree": 0}, "on_each_pair's_order": {"agree": 9, "disagree": 1}, "mean_difference": 1.35, "mean_absolute_difference_as_percent_of_the_mean_size": 29.9, "mean_absolute_difference_in_changes_between_members_as_percent_of_their_mean_size": 43.4}}}]}